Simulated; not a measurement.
{"formula": "TiMnRuGe", "space_group": "I-4m2", "property": "Mössbauer parameters", "of": {"nucleus": "99Ru"}, "method": {"name": "r²SCAN", "program": "dft", "known_error": "In our tests its isomer shifts missed 11 measured ones by 0.06 mm/s on average, of a range of 1.9."}, "notes": ["The parameters are for atoms at rest. Velocities are for the γ ray of 89.4 keV. The coupling is eQVzz, for the excited level's tabulated quadrupole moment Q of +231 mb (Stone, IAEA, INDC(NDS)-0833, 2021).", "The hyperfine field rests on the calculated magnetic order, leaves out its orbital and dipolar parts, which can be as large, and isn't given as a value. In our tests on two oxides, with parallel spins, it was 0.9 and 2.9 times the measured one.", "The isomer shift is against Ru metal, from the density at the nucleus by a straight line that is fitted to the measured shifts of 11 sites. Four of those are complex ions, which we calculated in salts of our own choice. We haven't compared this nucleus's calculated couplings with measured ones.", "The gradients are those of the magnetic state, whose order, uneven filling of the orbitals or slight distortion can give a site a gradient or an asymmetry that the structure's symmetry forbids.", "The remaining notes are on the crystal's structure and ground state.", "r²SCAN can give a metal moments that are too large, or that the real one lacks, and can choose the wrong order."], "values": {"sites": {"Ru": {"isomer_shift_mm_per_s": -0.33, "quadrupole_coupling_mm_per_s": 0.35, "Vzz_1e21_V_per_m2": 4.54, "asymmetry": 0, "Vzz_axis": "along c", "contact_hyperfine_field_T": null}}}, "structure": {"cell": {"a": 4.039, "c": 6.879}, "sites": [["Ti", "2a", 0, 0, 0], ["Mn", "2c", 0, 0.5, 0.25], ["Ru", "2d", 0, 0.5, 0.75], ["Ge", "2b", 0, 0, 0.5]], "relaxed_in": "r²SCAN", "starting_structure": "a calculated one from the Open Quantum Materials Database"}, "ground_state": {"method": "r²SCAN", "program": "dft", "energy_above_hull_meV_per_atom": 150, "magnetic_order": "antiferromagnetic"}, "notes_on_the_results": {"notes": ["At Ru the calculation gives a contact hyperfine field of size 33.1 T.", "By Löwdin's projections, Ru's d orbitals hold 7.52 electrons, and dxy + dx²−y² − (dxz + dyz)/2 − dz² is +0.07, with z along the axis of Vzz. These counts move charge from anions to cations, so they compare only between sites with like neighbours, and to about 0.03 electron. A positive imbalance makes Vzz more positive, but uneven p orbitals, which aren't counted, often outweigh it.", "The remaining notes are on the crystal's structure and ground state.", "The crystal's relaxation began in space group F-43m with 4 atoms in the primitive cell, and didn't keep that symmetry."]}, "run_times": {"this_property": ["r²SCAN single point with electric field gradients, 2 runs (8 atoms, spin-polarised): 56 s (1,690 k-points) and 1.8 min (3,468 k-points) on 16 vCPUs (AMD EPYC).", "r²SCAN single point (8 atoms, 720 k-points, spin-polarised): 1.9 min on 4 vCPUs (AMD EPYC).", "Together these used 51 vCPU-minutes."]}}